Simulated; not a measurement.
{"formula": "InGa3N4", "space_group": "P-43m", "property": "surface energy and band edges", "of": {"face": "(2 2 1)", "terminations": ["N, with N at 0.18 Å and 2 Ga at 0.45 Å beneath it as cut", "InGa, with 2 N at 0.41 Å beneath it as cut"]}, "method": {"name": "r²SCAN on a slab", "program": "dft"}, "notes": ["The cut breaks 9.4 Ga–N (1.97 Å) and 3.1 In–N (2.12 Å) bonds per nm², for the two new faces together.", "The slab's two sides differ, so its energy and stress are their means, and any pair of numbers is in the order of the terminations.", "The slab is bare and stoichiometric. A learned potential (PET-OMat) chose its cut.", "The remaining notes are on the crystal's structure and ground state.", "The gap in r²SCAN is typically 20 to 30% too narrow, by our tests."], "caution": "Some of these results are doubtful; see the notes after them.", "structure": {"cell": {"a": 4.623}, "sites": [["In", "1a", 0, 0, 0], ["Ga", "3c", 0, 0.5, 0.5], ["N", "4e", 0.2645, 0.2645, 0.2645]], "relaxed_in": "r²SCAN", "starting_structure": "a calculated one from the Alexandria database", "slab": {"atoms": 88, "thickness_A": 17.0, "surface_cell": {"a": 6.54, "b": 10.34, "gamma": 71.6}}}, "values": {"mean_surface_energy_J_per_m2": null, "ionisation_energy_eV": null, "electron_affinity_eV": null}, "ground_state": {"method": "r²SCAN", "program": "dft", "energy_above_hull_meV_per_atom": 55, "magnetic_order": "none"}, "notes_on_the_results": {"notes": ["As cut, the slab seems to have an electric field inside, from a polar cut or from charge that passes between its sides, and it wasn't relaxed. Another termination of this face needn't have one. Such a field tilts a slab's levels, and makes its energy depend on its thickness. So its figures are unreliable, and none is given as a value."], "on_the_method": {"known_error": "None applies, since it gives no value."}}, "run_times": {"this_property": ["The learned potential PET-OMat, first guess at the structure, which DFT may not use (8 atoms): 8 s on 4 vCPUs (AMD EPYC).", "The learned potential PET-OMat, screening and relaxations of candidate slabs, 5 runs (at most 128 atoms): from 47 s (1 face) to 4.2 min (9 faces) on 16 vCPUs, summing to 16 min.", "r²SCAN single point, 13 runs (cell with vacuum): from 22 s (48 atoms, 20 k-points) to 5.2 min (88 atoms, 81 k-points) on 16 vCPUs (AMD EPYC), summing to 24 min.", "r²SCAN single point, 8 runs: from 7 s (8 atoms, 120 k-points) to 63 s (8 atoms, 2,025 k-points) on 4 vCPUs (AMD EPYC), summing to 3.2 min.", "r²SCAN single point, 4 runs: from 7 s (8 atoms, 160 k-points) to 1.9 min (16 atoms, 1,080 k-points) on 4 vCPUs (Intel Xeon), summing to 3.6 min.", "r²SCAN single point (16 atoms, 1,125 k-points): 5 s on one H100 GPU.", "r²SCAN single point (8 atoms, 3,483 k-points): 2.4 min on 16 vCPUs (Intel Xeon).", "r²SCAN relaxation in a fixed cell (32 atoms, 12 k-points, cell with vacuum, 5 steps): 33 s on 4 vCPUs (AMD EPYC 9R45).", "r²SCAN relaxation in a fixed cell (48 atoms, 12 k-points, cell with vacuum, 5 steps): 29 s on 16 vCPUs (AMD EPYC).", "r²SCAN single point with band energies (48 atoms, 20 k-points, bands at 22 k-points, cell with vacuum): 40 s on 16 vCPUs (AMD EPYC).", "r²SCAN single point with band energies, 2 runs (8 atoms, bands at 1 k-point): 6 s (5×5×5 k-mesh) and 7 s (128 k-points) on 4 vCPUs (AMD EPYC).", "HSE06 single point (8 atoms, 128 k-points): 8 s on 16 vCPUs (Intel Xeon).", "HSE06 single point (32 atoms, 6 k-points, cell with vacuum): 36 s on 16 vCPUs (AMD EPYC).", "Together these used 12 vCPU-hours and 5 s of an H100.", "These runs were for 7 cuts of its faces together."]}}